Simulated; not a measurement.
{"formula": "C14H13N3O7", "space_group": "P-1", "property": "effective masses", "method": {"name": "r²SCAN+rVV10 without spin–orbit coupling or phonons, as the bare bands' conductivity masses, averaged over each edge's carriers at 300 K", "program": "The DFT code and BoltzTraP2 26.3.1"}, "notes": ["A carrier's mass is the harmonic mean over directions.", "The distance to the next band is the least at one k-point, among the states within 0.1 eV of the edge.", "A density-of-states mass gives the effective density of states at 300 K, and can lie under the conductivity mass where a band isn't parabolic.", "Values are capped at 50 mₑ. A heavier mass is only rough, and the interpolation's noise can make it far too light.", "Coordinates of k are in the reciprocal axes of the conventional cell.", "The remaining notes are on the crystal's structure and ground state.", "In a crystal of molecules, the gap in r²SCAN+rVV10 was typically 35 to 45% narrower than by G₀W₀ in our tests."], "values": {"electron_mass_mₑ": 22, "electron_masses_by_direction_mₑ": {"at 5° from the normal to the bc plane": 11, "at 5° from [011]": 26, "at 3° from [01−1]": "over 50"}, "electron_density_of_states_mass_mₑ": 13, "effective_density_of_conduction_states_at_300_K_per_cm3": 1.2e+21, "conduction_bottom_at": "near k = (0.24, 0.1, −0.13)", "distance_to_the_next_conduction_band_eV": 0.01, "hole_mass_mₑ": 8.1, "hole_masses_by_direction_mₑ": {"at 11° from [011]": 4.8, "at 15° from [01−1]": 10, "at 10° from the normal to the bc plane": 16}, "hole_density_of_states_mass_mₑ": 7.9, "effective_density_of_valence_states_at_300_K_per_cm3": 5.5e+20, "valence_top_at": "zone-boundary point k = (0.5, −0.5, 0)", "distance_to_the_next_valence_band_eV": 0.02}, "structure": {"cell": {"a": 6.801, "b": 10.567, "c": 11.16, "alpha": 110.12, "beta": 104.66, "gamma": 103.85}, "sites": [["C", "2i", 0.0119, 0.1929, 0.1843], ["C", "2i", 0.0034, 0.5988, 0.3836], ["C", "2i", 0.038, 0.8899, 0.7406], ["C", "2i", 0.0643, 0.648, 0.198], ["C", "2i", 0.0986, 0.8581, 0.9552], ["C", "2i", 0.1447, 0.4477, 0.8898], ["C", "2i", 0.1395, 0.6722, 0.3354], ["C", "2i", 0.2057, 0.4975, 0.7044], ["C", "2i", 0.2112, 0.0304, 0.8223], ["C", "2i", 0.2593, 0.9939, 0.0268], ["C", "2i", 0.28, 0.52, 0.8409], ["C", "2i", 0.2841, 0.1232, 0.7556], ["C", "2i", 0.3153, 0.0803, 0.9609], ["C", "2i", 0.3687, 0.7699, 0.4289], ["H", "2i", 0.0662, 0.9712, 0.5922], ["H", "2i", 0.0558, 0.7927, 0.0074], ["H", "2i", 0.0609, 0.6179, 0.4905], ["H", "2i", 0.1726, 0.7037, 0.1608], ["H", "2i", 0.203, 0.4658, 0.9962], ["H", "2i", 0.3108, 0.5546, 0.6664], ["H", "2i", 0.3252, 0.2542, 0.5186], ["H", "2i", 0.3887, 0.8031, 0.5364], ["H", "2i", 0.4444, 0.5916, 0.9095], ["H", "2i", 0.4206, 0.8654, 0.4109], ["H", "2i", 0.4426, 0.1858, 0.0188], ["H", "2i", 0.4585, 0.314, 0.6874], ["H", "2i", 0.4626, 0.59, 0.3958], ["O", "2i", 0.059, 0.1512, 0.3861], ["O", "2i", 0.1837, 0.0688, 0.6213], ["O", "2i", 0.242, 0.3855, 0.1767], ["O", "2i", 0.2796, 0.3897, 0.3761], ["O", "2i", 0.3198, 0.9728, 0.2301], ["O", "2i", 0.4305, 0.2415, 0.8193], ["O", "2i", 0.4943, 0.8269, 0.7661], ["N", "2i", 0.1874, 0.3308, 0.2499], ["N", "2i", 0.368, 0.0495, 0.1726], ["N", "2i", 0.477, 0.3077, 0.5966]], "relaxed_in": "r²SCAN+rVV10", "starting_structure": "a measured one from the Crystallography Open Database"}, "ground_state": {"method": "r²SCAN+rVV10", "program": "dft", "energy_above_hull_meV_per_atom": 366, "magnetic_order": "none"}, "notes_on_the_results": {"notes": ["Electrons, whose edge lies at a point near k = (0.24, 0.1, −0.13): 10.8 mₑ at 5° from the normal to the bc plane, 26.5 at 5° from [011] and 160 at 3° from [01−1], with a harmonic mean of 22.0. Their density-of-states mass, with all bands and valleys, is 13.0 mₑ. At the edge's own wavevector, the next band lies 0.12 eV higher. Among the states within 0.1 eV of the edge, that vertical distance falls to about 0.01 eV.", "The remaining notes are on the crystal's structure and ground state.", "Its volume ends 8% smaller than in the measured structure from which it began. The calculation leaves out thermal and zero-point expansion."], "on_the_method": {"known_error": "We have no test on crystals of molecules or on bands as narrow as its electrons' and holes', whose masses depend strongly on the functional, and whose real carriers often hop as small polarons."}}, "run_times": {"this_property": ["r²SCAN+rVV10 single point with band energies, 6 runs (74 atoms, 12 k-points): from 7 s (bands at 1 k-point) to 2.3 min (bands at 320 k-points) on 16 vCPUs, summing to 5.2 min.", "BoltzTraP2, band interpolation and Boltzmann transport (74 atoms, 10 bands, 327 irreducible k-points): 5 s on 4 vCPUs (AMD EPYC).", "Together these used 83 vCPU-minutes."]}}